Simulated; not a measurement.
{"formula": "CaBrCl", "space_group": "P3m1", "property": "band gap", "method": {"name": "HSE06, without phonons or spin–orbit coupling, but for the values that name the coupling", "program": "dft"}, "structure": {"cell": {"a": 4.149, "c": 5.992}, "sites": [["Ca", "1a", 0, 0, 0], ["Br", "1b", "1/3", "2/3", 0.2697], ["Cl", "1c", "2/3", "1/3", 0.7762]], "relaxed_in": "r²SCAN+rVV10", "starting_structure": "a calculated one from the Alexandria database"}, "values": {"band_gap_eV": 6.22, "gap_type": "indirect", "valence_top_at": "Γ", "conduction_bottom_at": "M", "least_direct_gap_eV": 6.31, "least_direct_gap_at": "Γ", "band_gap_with_spin_orbit_eV": 6.13}, "ground_state": {"method": "r²SCAN+rVV10", "program": "dft", "energy_above_hull_meV_per_atom": 19, "band_gap_eV": 5.31, "magnetic_order": "none"}, "notes_on_the_results": {"notes": ["The gap with spin–orbit coupling is HSE06's, less the 0.09 eV that the coupling takes from the gap in r²SCAN on this structure."], "on_the_method": {"known_error": "In our tests on 19 halides to which it gave over 6 eV, HSE06 was 2 eV narrower than the measured gap on average."}}, "run_times": {"this_property": ["HSE06 single point (3 atoms, 72 k-points): 5 s on 16 vCPUs (Intel Xeon).", "r²SCAN single point, 2 runs (3 atoms): 4 s (144 k-points) and 7 s (486 k-points) on 4 vCPUs (Intel Xeon).", "r²SCAN single point with band energies, 2 runs (3 atoms, 144 k-points): 5 s (bands at 11 k-points) and 7 s (bands at 104 k-points) on 4 vCPUs (Intel Xeon).", "r²SCAN+SOC single point with band energies (3 atoms, 144 k-points, with a search for the band edges over many further k-points): 14 s on 4 vCPUs (Intel Xeon).", "Together these used 3.8 vCPU-minutes.", "Of these, the runs added for a study of the band edges with spin–orbit coupling (methods run: r²SCAN, r²SCAN+SOC) used 2.5 vCPU-minutes.", "A calculation may also rest on runs that weren't added for it."]}}